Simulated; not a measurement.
{"formula": "Sr3GeO", "space_group": "Pnma", "property": "point defect", "of": {"defect": "Li on Sr's site", "site": ["Sr", "8d", 0.2234, 0.0298, 0.7231]}, "method": {"name": "HSE06 supercell at one k-point, with the atoms held where r²SCAN+rVV10 left them after a search in PBEsol, and corrected for its size", "program": "VASP 6.6.1, with our DFT code for the band gap and the permittivities, and pydefect 0.10.1 for the correction", "known_error": "Only two deep acceptors' levels were checked, which were 0.06 and 0.13 eV deeper than measured."}, "notes": ["A shallow level's depth isn't the hybrid's own, since the model takes its mass and permittivity from the study in r²SCAN."], "caution": "Some of these results are doubtful; see the notes after them.", "structure": {"cell": {"a": 7.109, "b": 10.06, "c": 7.109}, "sites": [["Sr", "4c", 0.0073, 0.25, 0.0575], ["Sr", "8d", 0.2234, 0.0298, 0.7231], ["Ge", "4c", 0.4804, 0.25, -0.0045], ["O", "4a", 0, 0, 0]], "relaxed_in": "r²SCAN+rVV10", "starting_structure": "a measured one from the Crystallography Open Database"}, "values": {"host_band_gap_eV": 0.73, "stable_charges": [0, -1], "transition_levels": [{"charges": "0/-1", "above_valence_band_eV": 0.0, "below_conduction_band_eV": 0.73, "kind": "shallow acceptor"}]}, "ground_state": {"method": "r²SCAN+rVV10", "program": "our DFT code", "energy_above_hull_meV_per_atom": 0, "magnetic_order": "none"}, "notes_on_the_results": {"notes": ["Charges from +1 to −1 were calculated, in a supercell of 60 atoms whose images lie 10.1 Å apart. There, at one mean-value k-point, away from Γ, VASP relaxed nine defect structures with PBEsol, and then, with r²SCAN+rVV10, the best at each charge that the defect held. A relaxation stops, often at its first step in the second functional, once it is predicted to gain under 4 meV more in the first or 8 meV in the second, and that gain is counted. One that runs out of steps may have up to 50 meV left. The size correction (after Kumagai and Oba) uses a static permittivity of 25 to 28 by axis. Of two sites it is on the one that is lowest at a charge of −1, by 0.02 eV in PBEsol. Its other charges were started only there, and on another site its levels may differ.", "VASP then ran HSE06 on two of the defect's structures and on the perfect cell, with the atoms held. Those are the states that were stable in r²SCAN or might become so, and the hybrid hasn't tested any other charge. The valence-band top is the perfect cell's highest level, moved by r²SCAN's step from its k-point to the true top, and the gap of 0.7 eV is HSE06's by our DFT code.", "As the Fermi level rises through the gap, the defect's charge goes from 0 to −1. (0/−1) is shallow: no deeper state of its hole was found, and a hydrogen-like model with a calculated band mass of 0.24 free-electron masses binds it by under 0.01 eV. No positive state was found to be stable in the gap.", "Counting from the valence-band top, the study from r²SCAN+rVV10's energies, in the same gap, has (0/−1) shallow, under 0.01 eV from the valence-band top by a hydrogen-like model.", "At a charge of −1, it has 2 O at 2.58 to 2.61 Å and 3 Ge at 2.89 to 3.68 Å, where Sr had 2 O at 2.55 Å and 3 Ge at 3.21 to 3.56 Å, and lies 0.3 Å off the site.", "In HSE06 some of the charge is in a band at a charge of 0, so that state is left out.", "These further numbers aren't settled. A state at a charge of 0 isn't counted, since some of the charge is in a band. If it is counted, then by HSE06's own states, at 0 and −1, (0/−1) lies 0.04 eV inside the valence band. The energy of so spread a hole depends on the cell. At its one k-point, the perfect crystal's highest filled level lies 0.26 eV below the valence-band top, and the hole gains up to 0.09 eV by exchange with itself.", "Places off the site weren't searched at a charge of −1, and so small an ion may lie lower at one. Only the nearest neighbours are listed, so longer bonds may be left out.", "The remaining notes are on the crystal's structure and ground state.", "At its size, the gap in r²SCAN+rVV10 is typically 20 to 40% too narrow, by our tests, and can be under half the real one."]}, "run_times": {"this_property": ["Our DFT code, r²SCAN single point, 2 runs (20 atoms): 15 s (24 k-points) and 24 s (72 k-points) on 4 vCPUs (AMD EPYC).", "Our DFT code, r²SCAN single point with band energies (20 atoms, 54 k-points, bands at 74 k-points): 22 s on 16 vCPUs (AMD EPYC).", "Our DFT code, r²SCAN single point with band energies, 2 runs (20 atoms): 18 s (32 k-points, bands at 4 k-points) and 21 s (54 k-points, bands at 5 k-points) on 4 vCPUs (AMD EPYC).", "Our DFT code, HSE06 single point (20 atoms, 32 k-points): 92 s on 32 vCPUs (AMD EPYC).", "Our DFT code, r²SCAN DFPT Γ-point phonons, permittivity and Born charges with their ground state (20 atoms, 72 k-points): 42 min on 16 vCPUs (AMD EPYC).", "Our DFT code, r²SCAN DFPT permittivity and Born charges with their ground state (20 atoms, 294 k-points, further k-points of its own for the field's response): 8.3 min on 16 vCPUs (AMD EPYC).", "pydefect, finite-size charge corrections, 10 runs: 2 to 3 s each on 4 vCPUs, summing to 25 s.", "Its runs, timed or not, include those on the perfect crystal, and the semilocal search for the defect's structures."]}}